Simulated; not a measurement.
{"material": "amorphous Cu₅₅Fe₂₁Al₁₉P₅", "nominal_atomic_percent": {"Al": 19.0, "Cu": 55.0, "Fe": 21.0, "P": 5.0}, "how_its_cells_were_made": "The learned potential PET-OMat-S 1.0 cooled 6 melts of about 100 atoms (starting temperature 1500 to 1700 K) at 16 to 56 K/ps, with its pressure corrected to DFT's, to 45% of their starting temperature, and then to 300 K in a few ps. VASP, in r²SCAN at one k-point, with collinear spin from a ferromagnetic start, then relaxed each glass's atoms and volume at 0 K. So fast a quench leaves more disorder than a real glass has, and the composition may really crystallise or unmix.", "cell": "Number 3 of 5. One cell's values scatter about the glass's.", "atoms_in_the_cell": {"Al": 19, "Cu": 54, "Fe": 21, "P": 5}, "structure": {"method": "A learned potential's quench, relaxed in r²SCAN by VASP.", "cubic_cell_side_angstrom": 10.715, "positions_angstrom": {"Al": [[3.89, 2.94, 8.53], [7.94, 8.24, 1.88], [0.61, 4.44, 3.11], [0.6, 7.11, 4.44], [8.78, 2.04, 7.89], [3.27, 3.54, 3.04], [6.69, 10.7, 2.32], [0.03, 5.97, 10.43], [9.56, 9.65, 6.84], [8.18, 3.74, 5.16], [4.49, 5.34, 4.61], [9.19, 6.81, 6.73], [4.29, 7.65, 3.32], [4.7, 0.42, 0.63], [3.11, 7.82, 7.64], [6.26, 6.82, 0.11], [3.45, 7.07, 0.56], [2.82, 0.41, 4.92], [8.38, 3.79, 9.96]], "Cu": [[4.16, 4.79, 10.33], [5.23, 7.22, 5.94], [10.11, 3.92, 1.01], [8.44, 5.91, 0.84], [10.29, 8.97, 2.41], [3.08, 1.13, 2.46], [10.67, 7.96, 8.51], [6.58, 2.18, 5.94], [8.53, 10.05, 3.94], [5.48, 2.28, 2.03], [3.39, 2.72, 0.53], [5.15, 0.61, 9.01], [7.22, 6.0, 5.17], [6.33, 10.57, 5.13], [10.26, 6.44, 2.26], [2.86, 9.6, 1.24], [3.23, 10.17, 7.95], [1.31, 2.53, 1.65], [8.58, 6.39, 9.2], [2.55, 0.7, 10.01], [7.18, 0.16, 7.58], [8.84, 7.47, 4.15], [6.77, 6.67, 7.64], [1.98, 8.7, 9.71], [10.08, 5.18, 5.21], [6.59, 4.41, 1.1], [4.49, 10.1, 3.3], [2.14, 8.98, 3.5], [4.89, 1.69, 4.22], [6.21, 3.95, 3.64], [6.67, 6.33, 2.75], [0.75, 10.48, 8.4], [1.22, 7.73, 1.14], [6.42, 2.64, 8.21], [5.84, 4.48, 6.56], [5.64, 2.73, 10.41], [1.5, 9.13, 6.37], [2.88, 7.24, 5.27], [10.41, 4.97, 8.18], [4.21, 9.34, 5.68], [6.3, 4.88, 9.19], [5.56, 9.01, 7.77], [6.47, 8.5, 3.9], [4.68, 0.95, 6.68], [0.53, 10.2, 0.35], [9.6, 8.18, 0.09], [4.55, 5.34, 2.03], [7.46, 8.56, 6.1], [8.58, 4.58, 2.93], [5.39, 8.69, 1.48], [8.15, 4.5, 7.47], [4.68, 6.73, 8.98], [1.08, 6.48, 6.85], [3.79, 3.16, 5.83]], "Fe": [[7.51, 1.18, 10.06], [8.02, 2.34, 1.45], [10.0, 1.73, 10.17], [2.22, 1.52, 7.11], [8.77, 10.53, 0.98], [1.34, 3.57, 9.85], [1.78, 3.88, 7.35], [9.95, 2.44, 3.74], [2.36, 6.19, 2.97], [1.99, 4.98, 0.96], [0.74, 0.47, 3.21], [6.88, 9.56, 10.4], [2.02, 4.88, 5.11], [9.19, 10.27, 9.33], [10.46, 2.97, 6.25], [2.18, 5.81, 9.11], [7.52, 1.78, 3.69], [3.57, 5.41, 7.08], [4.43, 9.03, 9.93], [1.53, 2.51, 4.62], [0.34, 0.69, 5.79]], "P": [[8.86, 1.3, 5.48], [7.85, 8.58, 8.56], [0.06, 9.48, 4.56], [10.11, 1.45, 1.67], [0.44, 2.13, 8.29]]}}, "density": {"method": "The volume that VASP's r²SCAN gave after the learned potential's quench.", "known_error": "Against 31 measured amorphous metals it was 3% high on average, and its root-mean-square error in a change was 9%.", "g_per_cm3": 7.12}}